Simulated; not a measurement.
{"material": "amorphous Al₄₇P₂₈Si₂₅ oxide", "family": "silicate glasses and oxynitrides", "design": {"base": "Al", "second": "P", "second_percent": 28, "third": "Si", "third_percent": 25, "fourth": null, "fourth_percent": 0, "nitrogen": 0}, "nominal_atomic_percent": {"Al": 16.18, "O": 65.58, "P": 9.64, "Si": 8.61}, "method": "One cell of this glass, which learned potentials quenched from the melt and DFT then relaxed. One cell's values scatter about the glass's. Springs kept the hot anions from pairing. So fast a quench leaves more disorder than a real glass has, and the composition may really crystallise or unmix. VASP then calculated the cells in r²SCAN+rVV10 at one k-point, without spin. A cell counts as relaxed if no force is over 0.15 eV/Å. A learned potential proposes how the ions follow a strain or a field, and directions in which it slides are pinned. That can leave one cell's modulus a fifth too high. The moduli are Voigt's averages, an upper bound. Neighbours are counted within 1.32 times the cation's usual distance to its three nearest anions, and their means are over the cations. The mean bond length averages each kind of bond's median. The formation energy is from the elements' crystals and molecules, whose runs had their own cutoff and k-meshes, with no correction. The electrons' responses are plain r²SCAN's. The spectrum is of independent electrons on a finer mesh, with the empty bands raised by HSE06's shift. Tauc's line is fitted where α is 30,000 to 200,000 per cm, and no gap is given where it ends well below the cells' lowest transitions. The index is at 633 nm, from ε∞ in a finite field, with that spectrum's dispersion.", "check_against_measurements": {"summary": "Against measurements on dense films and bulk glasses of oxides and oxynitrides, this method's mean error, and its root-mean-square error in a change, were: density 1% low and 5% (45 cases); Young's modulus 18% low and 21% (29 cases); index 1% high and 3% (34 cases); dielectric constant κ 3% low and 37% (76 cases); Tauc gap 13% low and 23% (31 cases, and 1 with no value). Over amorphous materials of all sorts, they were 1% high and 2% for 50 bond lengths, and 1% high and 13% for 53 coordination numbers. No formation energy or thermal conductivity was compared.", "properties": {"density": {"bar": "met", "least_change_taken_as_resolved": "12%"}, "Young's modulus": {"bar": "missed, with an error in a change of 21% (23% among films), against a bar of 11% and 64% for predicting no change", "least_change_taken_as_resolved": "26%"}, "refractive index": {"bar": "missed, with an error in a change of 4.1% among films, against a bar of 3.5% and 19% for predicting no change", "least_change_taken_as_resolved": "7%"}, "dielectric constant κ": {"bar": "missed, with an error in a change of 37% (45% among films), against a bar of 15% and 90% for predicting no change", "least_change_taken_as_resolved": "57%"}, "Tauc gap": {"bar": "missed, with an error in a change of 23%, against a bar of 9% and 39% for predicting no change", "least_change_taken_as_resolved": "26%"}, "mean bond length": {"bar": "missed, with an error in a change of 2.7% among films, against a bar of 2% and 22% for predicting no change", "least_change_taken_as_resolved": "4%"}, "mean coordination number": {"bar": "missed, with an error in a change of 13% (15% among films), against a bar of 10% and 69% for predicting no change", "least_change_taken_as_resolved": "17%"}}}, "atoms_in_the_cell": {"Al": 16, "O": 65, "P": 10, "Si": 8}, "density_g_per_cm3": 2.38, "mean_coordination": 4.059, "mean_bond_length_angstrom": 1.662, "formation_energy_ev_per_atom": -2.887, "failures": ["It gave no elastic constants. They came out unstable, which this method's noise can cause."], "structure_from_the_learned_potential": {"cubic_cell_side_angstrom": 11.177, "positions_angstrom": {"Al": [[10.744, 1.254, 10.826], [4.378, 9.644, 3.168], [10.01, 0.44, 8.329], [4.111, 6.865, 7.626], [9.253, 1.109, 2.216], [10.681, 5.419, 8.544], [6.967, 5.15, 0.431], [2.072, 2.88, 4.499], [1.787, 3.371, 8.174], [9.191, 8.14, 0.599], [2.854, 0.525, 7.813], [7.238, 5.37, 8.274], [10.276, 6.763, 3.661], [6.275, 3.86, 4.871], [6.287, 7.385, 9.555], [1.049, 10.746, 1.73]], "O": [[10.25, 6.9, 1.256], [3.718, 6.068, 6.157], [9.07, 5.608, 7.723], [5.656, 6.296, 8.263], [3.283, 3.619, 7.234], [9.935, 5.098, 3.139], [3.376, 6.74, 3.773], [1.361, 9.934, 0.18], [2.601, 2.853, 0.461], [2.254, 8.427, 5.416], [6.607, 1.535, 9.904], [9.271, 2.721, 2.858], [7.312, 5.995, 10.066], [4.903, 0.088, 3.09], [10.316, 5.403, 10.213], [4.138, 2.389, 2.267], [0.145, 3.957, 7.649], [6.121, 3.702, 11.041], [3.442, 1.808, 4.675], [1.661, 2.718, 2.776], [10.833, 0.758, 1.31], [4.132, 8.564, 7.174], [7.334, 3.66, 8.792], [9.246, 1.185, 9.841], [9.156, 10.966, 3.398], [0.921, 4.898, 0.868], [7.325, 5.175, 6.287], [2.532, 4.563, 4.607], [5.395, 8.527, 2.251], [8.232, 4.506, 1.426], [0.777, 7.156, 3.65], [4.925, 3.162, 8.973], [5.848, 6.173, 1.343], [0.569, 6.675, 8.112], [0.203, 2.774, 10.607], [4.396, 1.321, 7.476], [7.622, 10.349, 10.218], [9.664, 9.589, 1.433], [3.053, 6.975, 8.968], [7.675, 4.387, 3.876], [9.199, 10.155, 8.068], [9.51, 8.41, 3.642], [0.253, 9.984, 3.098], [1.617, 1.685, 7.977], [7.565, 7.891, 1.178], [1.976, 4.32, 9.607], [9.492, 6.367, 5.335], [6.025, 2.304, 4.115], [5.67, 3.313, 6.545], [9.46, 3.886, 5.905], [0.207, 0.026, 9.598], [7.234, 8.401, 8.554], [10.036, 1.624, 7.12], [5.014, 4.97, 4.34], [9.383, 8.422, 10.096], [2.769, 10.53, 6.538], [8.064, 1.067, 0.948], [4.472, 9.452, 4.926], [0.617, 2.671, 5.388], [2.703, 9.079, 2.866], [1.244, 9.006, 8.996], [2.728, 10.918, 9.438], [5.5, 8.077, 10.95], [2.434, 0.642, 1.678], [1.077, 7.123, 10.726]], "P": [[6.297, 3.03, 9.708], [8.862, 5.291, 6.159], [2.695, 2.142, 1.823], [4.565, 2.826, 7.421], [6.043, 7.695, 1.175], [1.452, 10.231, 9.879], [8.766, 4.171, 2.829], [9.912, 9.703, 2.952], [3.437, 9.264, 6.018], [3.672, 5.55, 4.731]], "Si": [[1.53, 7.35, 9.193], [1.389, 3.768, 10.989], [10.696, 2.92, 6.485], [0.011, 6.091, 0.212], [8.4, 9.3, 9.17], [4.697, 1.564, 3.658], [7.849, 0.693, 10.61], [2.163, 7.887, 3.837]]}}, "structure_relaxed_by_dft": {"cubic_cell_side_angstrom": 11.186, "positions_angstrom": {"Al": [[10.751, 1.252, 10.833], [4.381, 9.649, 3.167], [10.024, 0.433, 8.33], [4.108, 6.866, 7.63], [9.269, 1.113, 2.216], [10.674, 5.42, 8.552], [6.975, 5.156, 0.428], [2.073, 2.884, 4.498], [1.782, 3.372, 8.191], [9.191, 8.142, 0.607], [2.853, 0.525, 7.811], [7.239, 5.379, 8.27], [10.279, 6.768, 3.652], [6.289, 3.872, 4.889], [6.285, 7.392, 9.557], [1.058, 10.753, 1.729]], "O": [[10.25, 6.903, 1.266], [3.703, 6.068, 6.169], [9.072, 5.611, 7.718], [5.662, 6.305, 8.255], [3.278, 3.626, 7.257], [9.934, 5.106, 3.134], [3.38, 6.74, 3.789], [1.372, 9.953, 0.176], [2.606, 2.851, 0.469], [2.247, 8.438, 5.417], [6.627, 1.546, 9.903], [9.282, 2.729, 2.848], [7.306, 5.998, 10.066], [4.901, 0.089, 3.09], [10.316, 5.401, 10.224], [4.141, 2.389, 2.272], [0.143, 3.963, 7.663], [6.138, 3.707, 11.037], [3.437, 1.807, 4.678], [1.665, 2.723, 2.778], [10.845, 0.753, 1.308], [4.116, 8.56, 7.169], [7.333, 3.667, 8.784], [9.261, 1.181, 9.839], [9.176, 10.973, 3.398], [0.916, 4.895, 0.872], [7.33, 5.159, 6.28], [2.559, 4.555, 4.607], [5.386, 8.531, 2.244], [8.231, 4.512, 1.43], [0.775, 7.154, 3.65], [4.934, 3.152, 8.979], [5.866, 6.184, 1.347], [0.563, 6.673, 8.13], [0.214, 2.766, 10.609], [4.389, 1.33, 7.476], [7.633, 10.36, 10.216], [9.68, 9.588, 1.436], [3.056, 6.982, 8.979], [7.689, 4.38, 3.88], [9.218, 10.155, 8.073], [9.531, 8.42, 3.645], [0.26, 9.996, 3.098], [1.616, 1.688, 7.983], [7.564, 7.921, 1.187], [1.983, 4.323, 9.619], [9.486, 6.361, 5.324], [6.025, 2.316, 4.133], [5.655, 3.329, 6.553], [9.472, 3.892, 5.912], [0.208, 0.019, 9.605], [7.236, 8.407, 8.561], [10.047, 1.631, 7.132], [5.035, 4.997, 4.366], [9.379, 8.419, 10.111], [2.775, 10.536, 6.542], [8.08, 1.067, 0.947], [4.459, 9.459, 4.926], [0.62, 2.685, 5.391], [2.707, 9.078, 2.866], [1.241, 9.006, 9.018], [2.725, 10.919, 9.427], [5.507, 8.078, 10.959], [2.433, 0.647, 1.682], [1.07, 7.122, 10.743]], "P": [[6.307, 3.035, 9.707], [8.866, 5.291, 6.155], [2.698, 2.144, 1.83], [4.558, 2.833, 7.429], [6.048, 7.705, 1.177], [1.452, 10.239, 9.884], [8.772, 4.173, 2.827], [9.93, 9.711, 2.95], [3.431, 9.27, 6.018], [3.682, 5.553, 4.745]], "Si": [[1.529, 7.352, 9.209], [1.397, 3.767, 11.001], [10.708, 2.926, 6.493], [0.002, 6.088, 0.221], [8.41, 9.305, 9.172], [4.703, 1.566, 3.667], [7.862, 0.694, 10.613], [2.162, 7.886, 3.838]]}}, "run_times": ["melt and quench on the learned potential PET-MAD-S 1.6 (with VASP's single points, to correct its pressure), 6 runs (99 to 102 atoms): 2,690 to 3,751 s each on 4 vCPUs (Intel Xeon).", "r²SCAN+rVV10 relaxation in VASP, 6 runs (99 to 102 atoms): 267 to 407 s each on 16 vCPUs (AMD EPYC, Intel Xeon).", "r²SCAN response to a field in VASP, 4 runs (99 to 102 atoms): 607 to 1,453 s each on 16 vCPUs (AMD EPYC, Intel Xeon).", "r²SCAN response to a field in VASP (again, by damped steps, as the Born charges had missed their sum rule), 4 runs (99 to 102 atoms): 1,517 to 3,024 s each on 16 vCPUs (AMD EPYC).", "r²SCAN+rVV10 force constants in VASP, 4 runs (99 to 102 atoms): 483 to 672 s each on 16 vCPUs (AMD EPYC, Intel Xeon).", "r²SCAN+rVV10 elastic constants in VASP, 5 runs (99 to 102 atoms): 871 to 1,431 s each on 16 vCPUs (AMD EPYC).", "HSE06 levels in VASP, 4 runs (99 to 102 atoms): 114 to 168 s each on 16 vCPUs (AMD EPYC, Intel Xeon).", "r²SCAN optical spectrum in VASP, 4 runs (99 to 102 atoms): 436 to 849 s each on 16 vCPUs (AMD EPYC, Intel Xeon).", "r²SCAN+rVV10 elastic constants in VASP, with no result: 1,143 s on 16 vCPUs (AMD EPYC)."]}